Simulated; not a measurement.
{"formula": "SrF2", "space_group": "Fm-3m", "property": "stiffness", "units": {"bulk modulus": "GPa", "isotropic shear modulus": "GPa", "isotropic Young's modulus": "GPa", "elastic constant C₁₁": "GPa", "elastic constant C₁₂": "GPa", "elastic constant C₁₃": "GPa", "elastic constant C₃₃": "GPa", "elastic constant C₄₄": "GPa", "elastic constant C₆₆": "GPa"}, "notes": ["The starting structure is a measured one from the Crystallography Open Database, with 3 atoms in the primitive cell.", "A method without structure_from relaxed the crystal itself. Its time sums all of its runs on this crystal, with any search of magnetic orders. A method with structure_from starts from that ground state, whose runs its time leaves out, and so does one with relaxed_again_from, which then relaxes the crystal by its own method. Runs on elements and free atoms, which many crystals share, are mostly left out too. Machines differ, so like runs' times can differ severalfold. K-points are counted before symmetry."], "calculated": {"learned potentials": [{"method": "PET-MAD, Reuss's bound at 300 K, on a structure that the potential relaxed and DFT didn't", "program": "the learned potential PET-MAD", "relaxed_again_from": "r²SCAN", "calculation": "quasi-harmonic phonons in a learned potential", "values": {"bulk modulus": 69.2}, "details": {"bulk modulus": "and 73.9 at 0 K without vibrations"}, "vCPU_hours": 0.054, "longest_run": "The learned potential PET-MAD, relaxation, and quasi-harmonic phonons in supercells (3-atom unit cell): 36 s on 4 vCPUs (AMD EPYC)"}, {"method": "PET-OMAD, Reuss's bound at 300 K, on a structure that the potential relaxed and DFT didn't", "program": "the learned potential PET-OMAD", "relaxed_again_from": "r²SCAN", "calculation": "quasi-harmonic phonons in a learned potential", "values": {"bulk modulus": 64.3}, "details": {"bulk modulus": "and 71.6 at 0 K without vibrations"}, "vCPU_hours": 0.041, "longest_run": "The learned potential PET-OMAD, relaxation, and quasi-harmonic phonons in supercells (3-atom unit cell): 29 s on 4 vCPUs (AMD EPYC)"}, {"method": "PET-OMat, Reuss's bound at 300 K, on a structure that the potential relaxed and DFT didn't", "program": "the learned potential PET-OMat", "relaxed_again_from": "r²SCAN", "calculation": "quasi-harmonic phonons in a learned potential", "values": {"bulk modulus": 60.5}, "details": {"bulk modulus": "and 64.8 at 0 K without vibrations"}, "vCPU_hours": 0.036, "longest_run": "The learned potential PET-OMat, relaxation, and quasi-harmonic phonons in supercells (3-atom unit cell): 25 s on 4 vCPUs (AMD EPYC)"}], "the local density approximation": [{"method": "LDA", "program": "our DFT code", "structure_from": "LDA", "calculation": "small strains", "values": {"bulk modulus": 85.3, "isotropic shear modulus": 37.9, "isotropic Young's modulus": 99.0, "isotropic Poisson's ratio": 0.307, "elastic constant C₁₁": 140, "elastic constant C₁₂": 58.0, "elastic constant C₁₃": 58.0, "elastic constant C₃₃": 140, "elastic constant C₄₄": 35.9, "elastic constant C₆₆": 35.9}, "vCPU_hours": 0.0067, "longest_run": "Our DFT code, LDA relaxation in a fixed cell for the elastic constants (3 atoms, 7×7×7 k-mesh, 3 steps): 3 s on 4 vCPUs (Intel Xeon)"}], "GGAs": [{"method": "AM05", "program": "VASP 6.6.1", "structure_from": "AM05", "calculation": "small strains", "values": {"bulk modulus": 68.3, "isotropic shear modulus": 34.3, "isotropic Young's modulus": 88.2, "isotropic Poisson's ratio": 0.285, "elastic constant C₁₁": 121, "elastic constant C₁₂": 41.8, "elastic constant C₁₃": 41.8, "elastic constant C₃₃": 121, "elastic constant C₄₄": 31.1, "elastic constant C₆₆": 31.1}}, {"method": "BLYP", "program": "our DFT code", "structure_from": "BLYP", "calculation": "small strains", "values": {"bulk modulus": 62.4, "isotropic shear modulus": 30.9, "isotropic Young's modulus": 79.6, "isotropic Poisson's ratio": 0.287, "elastic constant C₁₁": 113, "elastic constant C₁₂": 37.2, "elastic constant C₁₃": 37.2, "elastic constant C₃₃": 113, "elastic constant C₄₄": 27.1, "elastic constant C₆₆": 27.1}, "vCPU_hours": 0.0067, "longest_run": "Our DFT code, BLYP relaxation in a fixed cell for the elastic constants (3 atoms, 7×7×7 k-mesh, 3 steps): 3 s on 4 vCPUs (Intel Xeon)"}, {"method": "PBE", "program": "our DFT code", "structure_from": "PBE", "calculation": "small strains", "values": {"bulk modulus": 64.6, "isotropic shear modulus": 31.7, "isotropic Young's modulus": 81.8, "isotropic Poisson's ratio": 0.289, "elastic constant C₁₁": 116, "elastic constant C₁₂": 39.1, "elastic constant C₁₃": 39.1, "elastic constant C₃₃": 116, "elastic constant C₄₄": 28.0, "elastic constant C₆₆": 28.0}, "vCPU_hours": 0.013, "longest_run": "Our DFT code, PBE relaxation in a fixed cell for the elastic constants (3 atoms, 7×7×7 k-mesh, 3 steps): 6 s on 4 vCPUs (Intel Xeon)"}, {"method": "PBEsol", "program": "our DFT code", "structure_from": "PBEsol", "calculation": "small strains", "values": {"bulk modulus": 72.9, "isotropic shear modulus": 34.6, "isotropic Young's modulus": 89.7, "isotropic Poisson's ratio": 0.295, "elastic constant C₁₁": 126, "elastic constant C₁₂": 46.5, "elastic constant C₁₃": 46.5, "elastic constant C₃₃": 126, "elastic constant C₄₄": 31.6, "elastic constant C₆₆": 31.6}, "vCPU_hours": 0.0044, "longest_run": "Our DFT code, PBEsol relaxation in a fixed cell for the elastic constants (3 atoms, 7×7×7 k-mesh, 3 steps): 2 s on 4 vCPUs (Intel Xeon)"}, {"method": "PBEsol, Reuss's bound at 300 K, on the crystal relaxed again in that", "program": "Our DFT code; the learned potential PET-OMAD; the learned potential PET-MAD; the learned potential PET-OMat", "relaxed_again_from": "r²SCAN", "calculation": "quasi-harmonic phonons", "notes": ["Learned potentials only chose its wavevectors and screened its stability."], "values": {"bulk modulus": 67.0}, "details": {"bulk modulus": "and 73.0 at 0 K without vibrations"}, "vCPU_hours": 0.28, "longest_run": "Our DFT code, PBEsol single point (12 atoms, 60 k-points): 11 s on 4 vCPUs (Intel Xeon)"}, {"method": "revPBE", "program": "our DFT code", "structure_from": "revPBE", "calculation": "small strains", "values": {"bulk modulus": 56.6, "isotropic shear modulus": 29.0, "isotropic Young's modulus": 74.2, "isotropic Poisson's ratio": 0.281, "elastic constant C₁₁": 107, "elastic constant C₁₂": 31.6, "elastic constant C₁₃": 31.6, "elastic constant C₃₃": 107, "elastic constant C₄₄": 24.3, "elastic constant C₆₆": 24.3}, "vCPU_hours": 0.0078, "longest_run": "Our DFT code, revPBE relaxation in a fixed cell for the elastic constants (3 atoms, 7×7×7 k-mesh, 3 steps): 4 s on 4 vCPUs (Intel Xeon)"}, {"method": "RPBE", "program": "our DFT code", "structure_from": "RPBE", "calculation": "small strains", "values": {"bulk modulus": 54.7, "isotropic shear modulus": 28.1, "isotropic Young's modulus": 72.0, "isotropic Poisson's ratio": 0.281, "elastic constant C₁₁": 104, "elastic constant C₁₂": 29.9, "elastic constant C₁₃": 29.9, "elastic constant C₃₃": 104, "elastic constant C₄₄": 23.3, "elastic constant C₆₆": 23.3}, "vCPU_hours": 0.0067, "longest_run": "Our DFT code, RPBE relaxation in a fixed cell for the elastic constants (3 atoms, 7×7×7 k-mesh, 3 steps): 3 s on 4 vCPUs (Intel Xeon)"}], "GGAs with dispersion forces": [{"method": "BEEF-vdW", "program": "VASP 6.6.1", "structure_from": "BEEF-vdW", "calculation": "small strains", "values": {"bulk modulus": 57.7, "isotropic shear modulus": 29.8, "isotropic Young's modulus": 76.2, "isotropic Poisson's ratio": 0.28, "elastic constant C₁₁": 108, "elastic constant C₁₂": 32.4, "elastic constant C₁₃": 32.4, "elastic constant C₃₃": 108, "elastic constant C₄₄": 25.3, "elastic constant C₆₆": 25.3}}, {"method": "optB86b-vdW", "program": "VASP 6.6.1", "structure_from": "optB86b-vdW", "calculation": "small strains", "values": {"bulk modulus": 71.6, "isotropic shear modulus": 34.2, "isotropic Young's modulus": 88.4, "isotropic Poisson's ratio": 0.294, "elastic constant C₁₁": 123, "elastic constant C₁₂": 45.7, "elastic constant C₁₃": 45.7, "elastic constant C₃₃": 123, "elastic constant C₄₄": 31.4, "elastic constant C₆₆": 31.4}}, {"method": "optB88-vdW", "program": "VASP 6.6.1", "structure_from": "optB88-vdW", "calculation": "small strains", "values": {"bulk modulus": 70.7, "isotropic shear modulus": 33.7, "isotropic Young's modulus": 87.3, "isotropic Poisson's ratio": 0.294, "elastic constant C₁₁": 122, "elastic constant C₁₂": 45.1, "elastic constant C₁₃": 45.1, "elastic constant C₃₃": 122, "elastic constant C₄₄": 31.0, "elastic constant C₆₆": 31.0}}, {"method": "PBE+D3", "program": "our DFT code", "structure_from": "PBE+D3", "calculation": "small strains", "values": {"bulk modulus": 68.0, "isotropic shear modulus": 32.7, "isotropic Young's modulus": 84.5, "isotropic Poisson's ratio": 0.293, "elastic constant C₁₁": 119, "elastic constant C₁₂": 42.3, "elastic constant C₁₃": 42.3, "elastic constant C₃₃": 119, "elastic constant C₄₄": 29.2, "elastic constant C₆₆": 29.2}, "vCPU_hours": 0.0089, "longest_run": "Our DFT code, PBE+D3 relaxation in a fixed cell for the elastic constants (3 atoms, 7×7×7 k-mesh, 3 steps): 4 s on 4 vCPUs (Intel Xeon)"}, {"method": "rev-vdW-DF2", "program": "VASP 6.6.1", "structure_from": "rev-vdW-DF2", "calculation": "small strains", "values": {"bulk modulus": 70.6, "isotropic shear modulus": 34.1, "isotropic Young's modulus": 88.1, "isotropic Poisson's ratio": 0.292, "elastic constant C₁₁": 122, "elastic constant C₁₂": 44.8, "elastic constant C₁₃": 44.8, "elastic constant C₃₃": 122, "elastic constant C₄₄": 31.3, "elastic constant C₆₆": 31.3}}, {"method": "revPBE+D3", "program": "our DFT code", "structure_from": "revPBE+D3", "calculation": "small strains", "values": {"bulk modulus": 62.1, "isotropic shear modulus": 30.8, "isotropic Young's modulus": 79.2, "isotropic Poisson's ratio": 0.287, "elastic constant C₁₁": 112, "elastic constant C₁₂": 36.9, "elastic constant C₁₃": 36.9, "elastic constant C₃₃": 112, "elastic constant C₄₄": 26.8, "elastic constant C₆₆": 26.8}, "vCPU_hours": 0.0067, "longest_run": "Our DFT code, revPBE+D3 relaxation in a fixed cell for the elastic constants (3 atoms, 7×7×7 k-mesh, 3 steps): 3 s on 4 vCPUs (Intel Xeon)"}, {"method": "rVV10", "program": "VASP 6.6.1", "structure_from": "rVV10", "calculation": "small strains", "values": {"bulk modulus": 72.7, "isotropic shear modulus": 33.4, "isotropic Young's modulus": 86.8, "isotropic Poisson's ratio": 0.301, "elastic constant C₁₁": 123, "elastic constant C₁₂": 47.8, "elastic constant C₁₃": 47.8, "elastic constant C₃₃": 123, "elastic constant C₄₄": 30.9, "elastic constant C₆₆": 30.9}}, {"method": "vdW-DF-cx", "program": "VASP 6.6.1", "structure_from": "vdW-DF-cx", "calculation": "small strains", "values": {"bulk modulus": 70.2, "isotropic shear modulus": 34.5, "isotropic Young's modulus": 88.9, "isotropic Poisson's ratio": 0.289, "elastic constant C₁₁": 122, "elastic constant C₁₂": 44.1, "elastic constant C₁₃": 44.1, "elastic constant C₃₃": 122, "elastic constant C₄₄": 31.7, "elastic constant C₆₆": 31.7}}, {"method": "vdW-DF2", "program": "VASP 6.6.1", "structure_from": "vdW-DF2", "calculation": "small strains", "values": {"bulk modulus": 66.5, "isotropic shear modulus": 31.2, "isotropic Young's modulus": 81.0, "isotropic Poisson's ratio": 0.297, "elastic constant C₁₁": 115, "elastic constant C₁₂": 42.2, "elastic constant C₁₃": 42.2, "elastic constant C₃₃": 115, "elastic constant C₄₄": 28.2, "elastic constant C₆₆": 28.2}}, {"method": "vdW-DF3-opt2", "program": "VASP 6.6.1", "structure_from": "vdW-DF3-opt2", "calculation": "small strains", "values": {"bulk modulus": 73.4, "isotropic shear modulus": 34.7, "isotropic Young's modulus": 89.9, "isotropic Poisson's ratio": 0.296, "elastic constant C₁₁": 125, "elastic constant C₁₂": 47.4, "elastic constant C₁₃": 47.4, "elastic constant C₃₃": 125, "elastic constant C₄₄": 32.1, "elastic constant C₆₆": 32.1}}], "meta-GGAs": [{"method": "LAK", "program": "VASP 6.6.1", "structure_from": "LAK", "calculation": "small strains", "values": {"bulk modulus": 79.6, "isotropic shear modulus": 35.6, "isotropic Young's modulus": 93.1, "isotropic Poisson's ratio": 0.305, "elastic constant C₁₁": 131, "elastic constant C₁₂": 53.8, "elastic constant C₁₃": 53.8, "elastic constant C₃₃": 131, "elastic constant C₄₄": 33.8, "elastic constant C₆₆": 33.8}, "notes_on_the_results": {"notes": ["The strained cells have a finer grid for the orbitals than the relaxation had (PREC = Accurate)."]}}, {"method": "MS2", "program": "VASP 6.6.1", "structure_from": "MS2", "calculation": "small strains", "values": {"bulk modulus": 74.9, "isotropic shear modulus": 36.6, "isotropic Young's modulus": 94.3, "isotropic Poisson's ratio": 0.29, "elastic constant C₁₁": 129, "elastic constant C₁₂": 48.0, "elastic constant C₁₃": 48.0, "elastic constant C₃₃": 129, "elastic constant C₄₄": 34.3, "elastic constant C₆₆": 34.3}}, {"method": "OFR2", "program": "VASP 6.6.1", "structure_from": "OFR2", "calculation": "small strains", "values": {"bulk modulus": 76.3, "isotropic shear modulus": 40.1, "isotropic Young's modulus": 102, "isotropic Poisson's ratio": 0.276, "elastic constant C₁₁": 132, "elastic constant C₁₂": 48.4, "elastic constant C₁₃": 48.4, "elastic constant C₃₃": 132, "elastic constant C₄₄": 39.0, "elastic constant C₆₆": 39.0}}, {"method": "revTPSS", "program": "VASP 6.6.1", "structure_from": "revTPSS", "calculation": "small strains", "values": {"bulk modulus": 67.4, "isotropic shear modulus": 35.7, "isotropic Young's modulus": 90.9, "isotropic Poisson's ratio": 0.275, "elastic constant C₁₁": 119, "elastic constant C₁₂": 41.3, "elastic constant C₁₃": 41.3, "elastic constant C₃₃": 119, "elastic constant C₄₄": 33.6, "elastic constant C₆₆": 33.6}}, {"method": "r²SCAN", "program": "our DFT code", "structure_from": "r²SCAN", "calculation": "small strains", "values": {"bulk modulus": 74.4, "isotropic shear modulus": 35.6, "isotropic Young's modulus": 92.0, "isotropic Poisson's ratio": 0.294, "elastic constant C₁₁": 128, "elastic constant C₁₂": 47.9, "elastic constant C₁₃": 47.9, "elastic constant C₃₃": 128, "elastic constant C₄₄": 32.9, "elastic constant C₆₆": 32.9}, "vCPU_hours": 0.0089, "longest_run": "Our DFT code, r²SCAN relaxation in a fixed cell for the elastic constants (3 atoms, 7×7×7 k-mesh, 3 steps): 4 s on 4 vCPUs (Intel Xeon)"}, {"method": "r²SCAN", "program": "VASP 6.6.1", "structure_from": "r²SCAN", "calculation": "small strains", "values": {"bulk modulus": 75.3, "isotropic shear modulus": 36.3, "isotropic Young's modulus": 93.7, "isotropic Poisson's ratio": 0.293, "elastic constant C₁₁": 129, "elastic constant C₁₂": 48.5, "elastic constant C₁₃": 48.5, "elastic constant C₃₃": 129, "elastic constant C₄₄": 33.9, "elastic constant C₆₆": 33.9}}, {"method": "r²SCAN+D3", "program": "our DFT code", "structure_from": "r²SCAN+D3", "calculation": "small strains", "values": {"bulk modulus": 76.3, "isotropic shear modulus": 36.0, "isotropic Young's modulus": 93.3, "isotropic Poisson's ratio": 0.296, "elastic constant C₁₁": 130, "elastic constant C₁₂": 49.6, "elastic constant C₁₃": 49.6, "elastic constant C₃₃": 130, "elastic constant C₄₄": 33.5, "elastic constant C₆₆": 33.5}, "vCPU_hours": 0.013, "longest_run": "Our DFT code, r²SCAN+D3 relaxation in a fixed cell for the elastic constants (3 atoms, 7×7×7 k-mesh, 3 steps): 6 s on 4 vCPUs (Intel Xeon)"}, {"method": "r²SCAN+D4", "program": "our DFT code", "structure_from": "r²SCAN+D4", "calculation": "small strains", "values": {"bulk modulus": 75.5, "isotropic shear modulus": 35.8, "isotropic Young's modulus": 92.8, "isotropic Poisson's ratio": 0.295, "elastic constant C₁₁": 129, "elastic constant C₁₂": 48.8, "elastic constant C₁₃": 48.8, "elastic constant C₃₃": 129, "elastic constant C₄₄": 33.3, "elastic constant C₆₆": 33.3}, "vCPU_hours": 0.018, "longest_run": "Our DFT code, r²SCAN+D4 relaxation in a fixed cell for the elastic constants (3 atoms, 7×7×7 k-mesh, 3 steps): 7 s on 4 vCPUs (Intel Xeon)"}, {"method": "r²SCAN+rVV10", "program": "our DFT code", "structure_from": "r²SCAN+rVV10", "calculation": "small strains", "values": {"bulk modulus": 77.5, "isotropic shear modulus": 36.1, "isotropic Young's modulus": 93.8, "isotropic Poisson's ratio": 0.298, "elastic constant C₁₁": 131, "elastic constant C₁₂": 50.8, "elastic constant C₁₃": 50.8, "elastic constant C₃₃": 131, "elastic constant C₄₄": 33.8, "elastic constant C₆₆": 33.8}, "vCPU_hours": 0.019, "longest_run": "Our DFT code, r²SCAN+rVV10 relaxation in a fixed cell for the elastic constants (3 atoms, 7×7×7 k-mesh, 3 steps): 10 s on 4 vCPUs (Intel Xeon)"}, {"method": "r²SCAN, Reuss's bound at 300 K", "program": "Our DFT code; the learned potential PET-OMAD; the learned potential PET-MAD; the learned potential PET-OMat", "structure_from": "r²SCAN", "calculation": "quasi-harmonic phonons", "notes": ["Learned potentials only chose its wavevectors and screened its stability."], "values": {"bulk modulus": 68.9}, "details": {"bulk modulus": "and 74.4 at 0 K without vibrations"}, "vCPU_hours": 0.5, "longest_run": "Our DFT code, r²SCAN single point (12 atoms, 60 k-points): 24 s on 4 vCPUs (Intel Xeon)"}, {"method": "SCAN", "program": "VASP 6.6.1", "structure_from": "SCAN", "calculation": "small strains", "values": {"bulk modulus": 81.9, "isotropic shear modulus": 37.7, "isotropic Young's modulus": 98.0, "isotropic Poisson's ratio": 0.301, "elastic constant C₁₁": 136, "elastic constant C₁₂": 54.7, "elastic constant C₁₃": 54.7, "elastic constant C₃₃": 136, "elastic constant C₄₄": 35.7, "elastic constant C₆₆": 35.7}}], "hybrid functionals": [{"method": "B3LYP", "program": "our DFT code", "structure_from": "B3LYP", "calculation": "small strains in a hybrid", "notes": ["Our DFT code strained the relaxed crystal in B3LYP. Its stresses are corrected for a coarse k-mesh by runs of r²SCAN."], "values": {"bulk modulus": 67.7, "isotropic shear modulus": 33.6, "isotropic Young's modulus": 86.6, "isotropic Poisson's ratio": 0.287, "elastic constant C₁₁": 121, "elastic constant C₁₂": 41.3, "elastic constant C₁₃": 41.3, "elastic constant C₃₃": 121, "elastic constant C₄₄": 30.1, "elastic constant C₆₆": 30.1}, "vCPU_hours": 0.05, "longest_run": "Our DFT code, B3LYP relaxation in a fixed cell for the elastic constants (3 atoms, 4×4×4 k-mesh, 1 step): 5 s on 16 vCPUs (AMD EPYC)"}, {"method": "HSE06", "program": "our DFT code", "structure_from": "HSE06", "calculation": "small strains in HSE06", "notes": ["Our DFT code strained the relaxed crystal in HSE06. Its stresses are corrected for a coarse k-mesh by runs of r²SCAN."], "values": {"bulk modulus": 69.6, "isotropic shear modulus": 34.5, "isotropic Young's modulus": 88.8, "isotropic Poisson's ratio": 0.287, "elastic constant C₁₁": 124, "elastic constant C₁₂": 42.6, "elastic constant C₁₃": 42.6, "elastic constant C₃₃": 124, "elastic constant C₄₄": 31.0, "elastic constant C₆₆": 31.0}, "vCPU_hours": 0.088, "longest_run": "Our DFT code, HSE06 relaxation in a fixed cell for the elastic constants (3 atoms, 4×4×4 k-mesh, 3 steps): 8 s on 16 vCPUs (Intel Xeon)"}, {"method": "HSE06+D3", "program": "our DFT code", "structure_from": "HSE06+D3", "calculation": "small strains in HSE06", "notes": ["Our DFT code strained the relaxed crystal in HSE06+D3. Its stresses are corrected for a coarse k-mesh by runs of r²SCAN+rVV10."], "values": {"bulk modulus": 74.7, "isotropic shear modulus": 35.9, "isotropic Young's modulus": 92.8, "isotropic Poisson's ratio": 0.293, "elastic constant C₁₁": 129, "elastic constant C₁₂": 47.4, "elastic constant C₁₃": 47.4, "elastic constant C₃₃": 129, "elastic constant C₄₄": 32.8, "elastic constant C₆₆": 32.8}, "vCPU_hours": 0.078, "longest_run": "Our DFT code, r²SCAN+rVV10 relaxation in a fixed cell for the elastic constants (3 atoms, 7×7×7 k-mesh, 3 steps): 9 s on 4 vCPUs (Intel Xeon)"}, {"method": "HSEsol", "program": "our DFT code", "structure_from": "HSEsol", "calculation": "small strains in a hybrid", "notes": ["Our DFT code strained the relaxed crystal in HSEsol. Its stresses are corrected for a coarse k-mesh by runs of r²SCAN."], "values": {"bulk modulus": 76.6, "isotropic shear modulus": 36.9, "isotropic Young's modulus": 95.5, "isotropic Poisson's ratio": 0.292, "elastic constant C₁₁": 132, "elastic constant C₁₂": 49.0, "elastic constant C₁₃": 49.0, "elastic constant C₃₃": 132, "elastic constant C₄₄": 34.2, "elastic constant C₆₆": 34.2}, "vCPU_hours": 0.077, "longest_run": "Our DFT code, HSEsol relaxation in a fixed cell for the elastic constants (3 atoms, 4×4×4 k-mesh, 3 steps): 8 s on 16 vCPUs (AMD EPYC)"}, {"method": "PBE0", "program": "our DFT code", "structure_from": "PBE0", "calculation": "small strains in a hybrid", "notes": ["Our DFT code strained the relaxed crystal in PBE0. Its stresses are corrected for a coarse k-mesh by runs of r²SCAN."], "values": {"bulk modulus": 70.0, "isotropic shear modulus": 34.7, "isotropic Young's modulus": 89.4, "isotropic Poisson's ratio": 0.287, "elastic constant C₁₁": 124, "elastic constant C₁₂": 43.0, "elastic constant C₁₃": 43.0, "elastic constant C₃₃": 124, "elastic constant C₄₄": 31.3, "elastic constant C₆₆": 31.3}, "vCPU_hours": 0.1, "longest_run": "Our DFT code, PBE0 relaxation in a fixed cell for the elastic constants (3 atoms, 4×4×4 k-mesh, 3 steps): 13 s on 16 vCPUs (AMD EPYC)"}, {"method": "r²SCAN0", "program": "our DFT code", "structure_from": "r²SCAN0", "calculation": "small strains in a hybrid", "notes": ["Our DFT code strained the relaxed crystal in r²SCAN0. Its stresses are corrected for a coarse k-mesh by runs of r²SCAN."], "values": {"bulk modulus": 76.9, "isotropic shear modulus": 37.4, "isotropic Young's modulus": 96.6, "isotropic Poisson's ratio": 0.291, "elastic constant C₁₁": 132, "elastic constant C₁₂": 49.4, "elastic constant C₁₃": 49.4, "elastic constant C₃₃": 132, "elastic constant C₄₄": 35.1, "elastic constant C₆₆": 35.1}, "vCPU_hours": 0.11, "longest_run": "Our DFT code, r²SCAN0 relaxation in a fixed cell for the elastic constants (3 atoms, 4×4×4 k-mesh, 2 steps): 13 s on 16 vCPUs (AMD EPYC)"}, {"method": "r²SCANh", "program": "our DFT code", "structure_from": "r²SCANh", "calculation": "small strains in a hybrid", "notes": ["Our DFT code strained the relaxed crystal in r²SCANh. Its stresses are corrected for a coarse k-mesh by runs of r²SCAN."], "values": {"bulk modulus": 75.4, "isotropic shear modulus": 36.0, "isotropic Young's modulus": 93.2, "isotropic Poisson's ratio": 0.294, "elastic constant C₁₁": 129, "elastic constant C₁₂": 48.4, "elastic constant C₁₃": 48.4, "elastic constant C₃₃": 129, "elastic constant C₄₄": 33.3, "elastic constant C₆₆": 33.3}, "vCPU_hours": 0.072, "longest_run": "Our DFT code, r²SCANh relaxation in a fixed cell for the elastic constants (3 atoms, 4×4×4 k-mesh, 1 step): 9 s on 16 vCPUs (AMD EPYC)"}], "the RPA": [{"method": "RPA", "program": "VASP 6.6.1; our DFT code", "structure_from": "r²SCAN", "calculation": "the RPA on the bulk modulus", "uncertainty_of_the_calculation": {"bulk modulus": 5.6}, "values": {"bulk modulus": 73.6}}], "quantum Monte Carlo and coupled clusters": [{"method": "AFQMC, under hydrostatic pressure", "program": "Our DFT code; VASP 6.6.1", "structure_from": "r²SCAN", "calculation": "AFQMC on the volume", "qualified_as": {"bulk modulus": "in a supercell of 6 atoms, carried to the infinite crystal by the RPA"}, "uncertainty_of_the_calculation": {"bulk modulus": 7.0}, "notes": ["Our DFT code calculated the energy by auxiliary-field quantum Monte Carlo (AFQMC) at 14.64, 16.18 and 17.88 Å³ per atom, in a supercell of 6 atoms at one k-point, with a basis made from PBEsol's orbitals. VASP carried it to the infinite crystal by the random-phase approximation (RPA) on Hartree–Fock orbitals."], "values": {"bulk modulus": 77.5}}]}}